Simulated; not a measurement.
{"formula": "RbCrMo2O8", "space_group": "P-3m1", "property": "band gap", "method": {"name": "HSE06, without phonons or spin–orbit coupling", "program": "dft", "known_error": "In our tests on 44 magnetic insulators of 3d metals, HSE06 missed the measured gap, mostly an edge of absorption, by 0.7 eV on average, and was usually too wide."}, "notes": ["Whether the gap is direct is judged in the zone of the magnetic cell, which is twice as large as the crystal's primitive cell and folds its bands.", "Excitations within a partly filled d shell can absorb light far below this gap.", "The remaining notes are on the crystal's structure and ground state.", "r²SCAN+U can choose the wrong magnetic order, or give one to a crystal that really has none."], "structure": {"cell": {"a": 5.664, "c": 7.447}, "sites": [["Rb", "1a", 0, 0, 0], ["Cr", "1b", 0, 0, 0.5], ["Mo", "2d", "1/3", "2/3", 0.2709], ["O", "2d", "1/3", "2/3", 0.0395], ["O", "6i", 0.161, 0.839, 0.3447]], "relaxed_in": "r²SCAN+U (U = 1 eV on Cr and 2.7 eV on Mo)", "starting_structure": "a calculated one from the Open Quantum Materials Database"}, "values": {"band_gap_eV": 4.2, "gap_type": "indirect", "least_direct_gap_eV": 4.34, "sizes_of_the_largest_moments_within_atomic_spheres_μB": {"Cr": 2.4}}, "ground_state": {"method": "r²SCAN+U", "program": "dft", "energy_above_hull_meV_per_atom": 0, "band_gap_eV": 2.97, "magnetic_order": "antiferromagnetic"}, "run_times": {"this_property": ["HSE06 single point with band energies (24 atoms, 30 k-points, bands at 6 k-points, spin-polarised): 1.8 min on 16 vCPUs (AMD EPYC)."]}}